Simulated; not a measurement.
{"formula": "Ca2ZnAl3", "space_group": "Cm", "property": "surface energy and work function", "of": {"face": "(2 0 -1)", "terminations": ["Ca, with Al at 0.12 Å and Al at 1.05 Å beneath it as cut", "Ca, with Al at 0.15 Å and Zn at 1.03 Å beneath it as cut"]}, "method": {"name": "r²SCAN on a slab", "program": "dft", "known_error": "In our r²SCAN tests, work functions were 0.2 eV too low on average and up to 0.7 (37 faces of 16 crystals), and five elements' mean surface energies within 21% of measurement; compounds' are untested."}, "notes": ["The surface stress is rough: in our test on one face of a metal, it went from 0.8 to 1.9 N/m with the mesh and the thickness.", "The cut breaks 20.3 Ca–Al (3.23 to 3.39 Å), 12.2 Ca–Ca (3.82 to 3.89 Å), 4.1 Al–Al (2.72 Å) and 4.1 Ca–Zn (3.21 Å) bonds per nm², for the two new faces together.", "The slab's two sides differ, so its energy and stress are their means, and any pair of numbers is in the order of the terminations.", "The slab is bare and stoichiometric. A learned potential (PET-OMat) chose its cut and starting positions, from which r²SCAN relaxed it, with its middle held. A reconstruction may have been missed, and no other thickness was tried."], "structure": {"cell": {"a": 10.722, "b": 4.548, "c": 7.443, "beta": 133.29}, "sites": [["Ca", "2a", 0, 0, 0], ["Ca", "2a", 0.095, 0, 0.5967], ["Zn", "2a", 0.3821, 0, 0.5723], ["Al", "2a", 0.3857, 0, 0.2001], ["Al", "2a", 0.7037, 0, 0.01], ["Al", "2a", 0.714, 0, 0.4002]], "relaxed_in": "r²SCAN", "starting_structure": "a calculated one from the Alexandria database", "slab": {"atoms": 18, "thickness_A": 16.1, "surface_cell": {"a": 4.55, "b": 5.88, "gamma": 112.7}}}, "values": {"mean_surface_energy_J_per_m2": 0.76, "work_function_eV": [2.96, 2.85], "mean_tensile_surface_stress_averaged_over_directions_N_per_m": 0.3, "outer_atoms_move_out_from_slab_middle_A": [{"Ca": -0.05}, {"Ca": 0.01}]}, "ground_state": {"method": "r²SCAN", "program": "dft", "energy_above_hull_meV_per_atom": 13, "magnetic_order": "none"}, "run_times": {"this_property": ["The learned potential PET-OMat, first guess at the structure, which DFT may not use (6 atoms): 16 s on 4 vCPUs (AMD EPYC).", "The learned potential PET-OMat, screening and relaxations of candidate slabs, 3 runs (at most 112 atoms): from 25 s (1 face) to 2.9 min (16 faces) on 16 vCPUs (Intel Xeon), summing to 4.0 min.", "r²SCAN relaxation in a fixed cell, 3 runs (cell with vacuum): from 10 s (18 atoms, 64 k-points, 4 steps) to 23 s (30 atoms, 25 k-points, 5 steps) on 16 vCPUs (AMD EPYC), summing to 47 s.", "r²SCAN single point, 6 runs: from 13 s (18 atoms, 144 k-points, cell with vacuum) to 25 s (6 atoms, 12×12×12 k-mesh) on 16 vCPUs, summing to 1.9 min.", "Together these used 1.8 vCPU-hours.", "These runs were for 3 cuts of its faces together."]}}